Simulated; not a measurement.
{"formula": "AuSn5P4", "space_group": "I4/mmm", "property": "relaxed structure and formation energy", "method": {"name": "r²SCAN", "program": "dft", "known_error": "On compounds other than oxides and halides in our tests, it missed measured formation enthalpies by 0.06 eV per atom and volumes by 1.6% on average. Its competing phases and elements may have used any of our builds. Put on one zero, their energies agreed within 0.13 meV per atom in nine of ten, but about one magnetic run in fifty ended in another state."}, "notes": ["A learned potential took the relaxation's first steps, and DFT finished it. No distortion of lower symmetry was looked for, except any that an order of spins or orbitals brings, so the crystal may be unstable against one.", "The values with spin–orbit coupling rest on a further run, with no atom moved. All the others leave it out.", "The hull is built from a list of measured and predicted phases of these elements, in the same method. Most of those were relaxed by a learned potential and then loosely by DFT, which in a few left the potential's cell as it was.", "In our tests the cohesive energies of 22 transition metals missed by 0.4 eV per atom on average, and a compound carries its elements' errors in proportion.", "The states at the Fermi level are averaged over about 0.1 eV.", "A label such as Sn1 counts that element's sites, in the structure's order.", "The formation energy is relative to fcc Au, grey Sn and black P (measured enthalpies usually start from red P or else from white P, which lies higher).", "Our list of phases has no other structure of this formula, so none was compared.", "r²SCAN puts grey tin, the reference for Sn, about 0.1 eV per atom too far below white tin, the metal (against the real difference in Mehl et al., arXiv:2010.07168). So a metal's formation energy can be about 0.1 eV too high for each Sn atom, as our fit to measured intermetallics also finds, with a wide scatter. That changes its energy above the hull only where elemental Sn is a competing phase."], "structure": {"cell": {"a": 3.944, "c": 27.982}, "sites": [["Au", "2a", 0, 0, 0], ["Sn", "2b", 0, 0, 0.5], ["Sn", "4e", 0, 0, 0.1024], ["Sn", "4e", 0, 0, 0.3001], ["P", "4e", 0, 0, 0.2001], ["P", "4e", 0, 0, 0.398]], "relaxed_in": "r²SCAN", "before_relaxation": {"source": "a calculated one from the Alexandria database", "space_group": "I4/mmm", "cell": {"a": 3.975, "c": 28.128}, "sites": [["Au", "2a", 0, 0, 0], ["Sn", "2b", 0, 0, 0.5], ["Sn", "4e", 0, 0, 0.1023], ["Sn", "4e", 0, 0, 0.3001], ["P", "4e", 0, 0, 0.2004], ["P", "4e", 0, 0, 0.3977]]}}, "values": {"formation_energy_eV_per_atom": -0.009, "energy_above_hull_meV_per_atom": 62, "cohesive_energy_eV_per_atom": 3.34, "band_gap_eV": 0.0, "states_at_fermi_level_per_eV_per_atom": 0.39, "unenhanced_sommerfeld_coefficient_mJ_per_K2_per_mol_of_atoms": 0.92, "density_g_per_cm3": 6.98, "volume_Å3_per_atom": 21.77, "magnetic_order": "none", "formation_energy_with_spin_orbit_eV_per_atom": -0.004, "band_gap_with_spin_orbit_eV": 0.0, "states_at_fermi_level_with_spin_orbit_per_eV_per_atom": 0.4, "dimensions_of_bonding": 3, "is_polar": false, "nearest_neighbours_Å": {"Sn–P": 2.73, "Au–Sn": 2.79}, "neighbours": {"Au": "6 Sn (4 at 2.79 and 2 at 2.87 Å) [octahedron]", "Sn1": "4 Au at 2.79 Å and 2 P at 2.85 Å", "Sn2": "5 P (1 at 2.73 and 4 at 2.79 Å) and 1 Au at 2.87 Å", "Sn3": "6 P (1 at 2.74, 4 at 2.79 and 1 at 2.80 Å) [SnP₆ octahedron]", "P1": "6 Sn (1 at 2.73, 4 at 2.79 and 1 at 2.80 Å)", "P2": "6 Sn (1 at 2.74, 4 at 2.79 and 1 at 2.85 Å)"}, "shortest_distances_of_other_pairs_Å": {"Sn–Sn": 3.9, "Au–Au": 3.94}, "lowest_mixture_of_other_formulas": [{"formula": "SnP", "space_group": "P-3", "share_of_atoms": 0.733, "formation_energy_eV_per_atom": -0.053, "structure_is_from": "our own calculations"}, {"formula": "Au2Sn3", "space_group": "Pnma", "share_of_atoms": 0.214, "formation_energy_eV_per_atom": -0.115, "structure_is_from": "our own calculations"}, {"formula": "Au3SnP7", "space_group": "P2_1/m", "share_of_atoms": 0.052, "formation_energy_eV_per_atom": -0.14, "structure_is_from": "the Materials Project"}], "energy_above_that_mixture_meV_per_atom": 62}, "notes_on_the_results": {"notes": ["Through its 2 P, Sn1 shares corners with 10 Sn (Sn–P–Sn 90 to 180°). Through its 5 P, Sn2 shares edges with 8 Sn, and corners with 9 Sn (Sn–P–Sn 90 to 180°). Through its 6 P, Sn3 shares edges with 12 Sn, and corners with 6 Sn (Sn–P–Sn 180°). That count leaves out Au.", "No lower state came from starting with parallel or opposed spins."]}, "run_times": {"relaxation_and_ground_state": ["The learned potential PET-MAD, first guess at the structure, which DFT may not use (10 atoms): 13 s on 4 vCPUs (AMD EPYC).", "r²SCAN single point, 7 runs (10 atoms): from 6 s (49 k-points, spin-polarised) to 21 s (243 k-points, spin-polarised, light settings) on 4 vCPUs (AMD EPYC), summing to 91 s.", "r²SCAN single point, 4 runs (20 atoms, 100 k-points, spin-polarised, light settings): 13 to 17 s each on 16 vCPUs (AMD EPYC), summing to 60 s.", "r²SCAN relaxation (10 atoms, 200 k-points, 6 steps): 11 s on 16 vCPUs (AMD EPYC).", "r²SCAN single point with band energies (10 atoms, 200 k-points, bands at 119 k-points): 11 s on 16 vCPUs (AMD EPYC).", "r²SCAN single point with density of states (10 atoms, 144 k-points, 1,152-point k-mesh for the density of states): 12 s on 16 vCPUs (AMD EPYC).", "r²SCAN+SOC single point with density of states (10 atoms, 144 k-points, 1,152-point k-mesh for the density of states): 22 s on 16 vCPUs (AMD EPYC).", "Together these used 38 vCPU-minutes."]}}